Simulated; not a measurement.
{"what": "The passage of one H₂O molecule from the gas through graphene with a six-atom hole (one ring) whose 6 rim atoms each carry one H.", "series": ["Gases through graphene with a six-atom hole (one ring) whose 6 rim atoms each carry one H (the gas changes)", "H₂O through openings in graphene (the opening changes)", "H₂O through sheets with a six-atom hole (one ring) whose 6 rim atoms each carry one H (the sheet changes)"], "method": "Plane-wave PAW DFT in VASP 6.6.1, with Gaussian smearing of 0.05 eV, and a correction of the energy for the cell's dipole. Structures, and every value that names no other method, are from r²SCAN+rVV10 on a shifted 2×2 k-mesh, at its own lattice constant. Structures, paths and vibrations are on quicker settings (450 eV, coarser grids and softer datasets), and the values under energies are single points at 500 eV. At each minimum and top the next lower total moment was tried too. So was the next higher, if the free guest and the empty sheet have that much, if moments were opposed, or if the gap for turning a spin was under 1.2 eV. Where a low-lying state had two or more unpaired electrons on separate atoms, one start with those opposed was tried as well. The values of HSE06+D3(BJ), rev-vdW-DF2, RPBE+D3(0) are single points at those structures, from r²SCAN+rVV10's lowest spin state and any of another total within 0.4 eV, and not their own minima or saddles. D3 is added by the library dftd3, with no three-body term. Each value under energies includes the change that r²SCAN+rVV10 gave on a shifted 4×4 k-mesh. The periodic cell is neutral, with one guest, and the sheet free-standing, with no substrate or field. Spin is collinear, with no spin–orbit coupling. Energies are static, with no zero-point or thermal terms, except where they say so.", "search": "The learned potential PET-MAD-S 1.6 proposed the structures. It relaxed the gas from 36 random places and turns within the sheet, each at a fixed height and within 3.0 Å of the defect's middle, and from ten above it. From 4 of the lowest of those in which the gas and the sheet stayed whole, it pulled the gas out to both sides, which gave 4 whole ways through. r²SCAN+rVV10 followed the lowest 2 unlike ones from end to end, by our own optimiser: each image was relaxed across the path, with a spring to its proposed place, and the saddles of any highest humps were then converged with no spring. A saddle's order was tested only in the gas's own vibrations. Minima were relaxed in r²SCAN+rVV10 with every atom free and the cell fixed. No way was tried on which the gas comes out in pieces or changes atoms with the sheet, and reactions weren't searched for, so a lower route or minimum may exist.", "lab_check": "This kind missed four of its five marks against measurements, in r²SCAN+rVV10, one of them only for want of two rates. The barriers out of bilayer silica's cage for Ar, Kr and Xe are 1% under, 11% over and 22% over those that we infer from release temperatures on Ru (Zhong et al., Adv. Funct. Mater. 29, 1806583), so their rise from Ar to Xe is 57% too steep. Ten wells on graphene are 19% deeper in all than values scaled from graphite's, and neon's twice as deep. Three wells' heights are within 4%. Of twelve measured limits on rates through perfect sheets, ten are met, and for two we have no rate. We found no measured barrier for a known vacancy, boundary or hole, so those are unchecked.", "known_errors": "The search can miss a lower path or minimum. Eight random cases were searched again, harder and from another seed: seven gave the same within 2 meV, and one a top 16% higher. In cells 1.8 times as large, three cases on graphene and h-BN had tops and wells within 7%. The other functionals are at the main one's lattice constant, so part of their spread is strain. In graphene and h-BN, RPBE gains about 0.8 eV for each Å by which the sheet's bonds lengthen in all, which can be most of a low barrier, and rev-vdW-DF2 a third of that. On the chalcogenides that turns the relaxations' noise into up to 0.01 eV, or all of helium's well. ", "definitions": "Energies count from the free, relaxed gas and the empty sheet, unless they say otherwise. The path runs from above the sheet to below it. A height is that of the gas's centre of mass over the sheet's middle plane, as that lies about the opening. A well is a minimum in which the gas is whole, and none of its atoms lies within 1.2 times their covalent radii's sum of one of the sheet's. A minimum that fails that test counts as bonded, but for a noble gas's. The energy that is simply called the well's is that of the lowest before the path's first hump, or where the faces are alike, of any deeper one after its last, whose mirror image would come first. One within the opening is any between the first and last humps, and can lie outside the sheet. The contacts are the shortest, and the tightest for the atoms' covalent radii, and needn't be whole shells. An element's widening is the mean move, away from the gas and within the sheet's plane, of its atom that is nearest to the gas and any up to 0.3 Å further. A tilt is the angle of the line from its O to the mean of its H from the upward normal.", "empty_sheet": {"cell": "C66H6", "lattice_constant_A": 2.456, "faces_are_alike": true, "widest_straight_channel_radius_to_the_nuclei_A": 1.81, "buckling_A": 0.01, "cell_moment_muB": 0, "about": "It was relaxed from the lowest form that an earlier search, in our DFT code, had found from starts near the plain cut. One whose atoms have hopped to other sites could be lower.", "largest_move_as_the_opening_relaxed_A": 0.12}, "free_gas": {"bonds_A": ["O–H 0.964", "O–H 0.964"], "moment_muB": 0}, "energies": {"top_over_the_free_gas_eV": {"r²SCAN+rVV10": 0.94, "HSE06+D3(BJ)": 1.07, "rev-vdW-DF2": 1.01, "RPBE+D3(0)": 0.91}, "well_over_the_free_gas_eV": {"r²SCAN+rVV10": -0.36, "HSE06+D3(BJ)": -0.3, "rev-vdW-DF2": -0.28, "RPBE+D3(0)": -0.29}, "top_over_the_well_eV": {"r²SCAN+rVV10": 1.3, "HSE06+D3(BJ)": 1.37, "rev-vdW-DF2": 1.29, "RPBE+D3(0)": 1.2}}, "agreement": {"top_over_the_free_gas": "The 4 functionals span 0.16 eV (17% of r²SCAN+rVV10's value), and agree on the sign.", "well_over_the_free_gas": "The 4 functionals span 0.080 eV (22% of r²SCAN+rVV10's value), and agree on the sign.", "note": "At the top the sheet's bonds are 0.23 Å longer in all than when it is empty. By a fit across our cases, that alone lowers RPBE+D3(0)'s value by about 0.2 eV, as the sheet isn't at its own lattice constant, so the spread here isn't that of the fully relaxed methods."}, "the_gas's_vibrations_per_cm": {"about": "Harmonic, with the sheet held still, and negative where imaginary. Those under about 100 are within the noise.", "free": [1612, 3812, 3924], "at_the_top": [247, 323, 341, 453, 530, 1583, 3736, 3848], "along_the_path": -148}, "what_zero_point_energy_would_add_to_the_top_eV": 0.106, "rates": {"about": "Passages a second through one opening, from the gas at 1 bar, by harmonic transition-state theory with no tunnelling: the prefactor times exp(−top/kT). The prefactor has the ideal gas's free energy, and its vibrations and zero-point energy, free and at the top, with the sheet held still and soft or imaginary modes taken as at least 50 cm⁻¹. It counts one saddle, however many alike there are, and assumes that the opening is empty, so it's rough, by a factor of ten or more. A method whose rate would exceed that at which the gas arrives at the channel is left out.", "at_25_C": {"the_gas's_entropy_J_per_mol_K": 189, "log10_of_arrivals_per_s": 8.6, "log10_of_the_prefactor_per_s": 3.3, "log10_of_the_rate_per_s": {"r²SCAN+rVV10": -12.6, "HSE06+D3(BJ)": -14.8, "rev-vdW-DF2": -13.8, "RPBE+D3(0)": -12.1}, "spread_in_decades": 2.7}, "at_400_C": {"the_gas's_entropy_J_per_mol_K": 217, "log10_of_arrivals_per_s": 8.4, "log10_of_the_prefactor_per_s": 4.2, "log10_of_the_rate_per_s": {"r²SCAN+rVV10": -2.9, "HSE06+D3(BJ)": -3.8, "rev-vdW-DF2": -3.4, "RPBE+D3(0)": -2.6}, "spread_in_decades": 1.2}}, "well_before_the_top": {"height_A": 1.83, "from_the_axis_A": 0.11, "tilt_degrees": 29, "own_bonds_A": ["O–H 0.966", "O–H 0.966"], "closest_contacts_A": ["O to H 2.48", "O to H 2.52", "O to H 2.53", "O to H 2.55", "O to H 2.56", "O to H 2.57"], "bader_charge_e": 0.01, "largest_move_of_a_sheet_atom_A": 0.17, "cell_moment_muB": 0}, "top_of_the_path": {"height_A": 0.0, "from_the_axis_A": 0.04, "tilt_degrees": 88, "own_bonds_A": ["O–H 0.966", "O–H 0.966"], "closest_contacts_A": ["O to H 1.87", "O to H 1.88", "H to H 1.73", "O to H 2.08", "O to H 2.08", "O to H 2.09"], "bader_charge_e": 0.01, "widening_A": {"H": 0.07}, "largest_move_of_a_sheet_atom_A": 0.9, "cell_moment_muB": 0, "energy_of_deforming_the_sheet_alone_eV": 0.41}, "path": {"about": "In r²SCAN+rVV10 on the quicker settings and the coarser mesh, with the smearing's entropy. Here energies count from the first image, in which the gas is already near the sheet, at about -0.10 eV from the free gas. The images include the saddles that were climbed. The others are only roughly relaxed, on springs, and can lie a few per cent over those. Of two humps that mirror each other only one was climbed.", "images_height_A": [3.53, 2.99, 2.46, 1.92, 1.68, 1.42, 1.24, 0.79, 0.0, -0.76, -1.24, -1.52, -1.71, -1.92, -2.47, -3.0, -3.53], "images_eV": [0.0, -0.07, -0.17, -0.25, -0.24, -0.04, 0.33, 0.65, 1.02, 0.67, 0.33, 0.06, -0.24, -0.25, -0.17, -0.07, 0.0], "images_tilt_degrees": [37, 33, 31, 34, 57, 86, 125, 131, 88, 50, 53, 75, 112, 139, 138, 138, 137], "saddles": [{"height_A": 0.0, "eV": 1.02}], "other_paths_tops_eV": [1.03]}, "structures": {"about": "Cartesian positions in Å, from r²SCAN+rVV10, of the guest and then of 24 of the sheet's atoms about its way.", "cell": [[14.737, 0.0, 0.0], [-7.368, 12.762, 0.0], [0.0, 0.0, 14.0]], "empty": ["C -1.22 3.56 0.00", "C 0.00 2.89 0.00", "C 2.47 -2.83 0.00", "C 2.50 -1.45 0.00", "C 2.50 1.45 0.00", "C 3.69 0.72 0.00", "C 1.22 3.56 0.00", "C 2.47 2.83 0.00", "C 3.69 -0.72 0.00", "C -3.69 0.72 0.00", "C -2.47 -2.83 0.00", "C -1.22 -3.56 0.00", "C -3.69 -0.72 0.00", "C -2.50 -1.45 0.00", "C -2.50 1.45 0.00", "C -2.47 2.83 0.00", "C 0.00 -2.89 0.00", "C 1.22 -3.56 0.00", "H -1.57 -0.91 0.00", "H -1.57 0.91 0.00", "H 0.00 1.81 0.00", "H 1.57 0.91 0.00", "H 1.57 -0.91 0.00", "H 0.00 -1.81 0.00"], "well_before_the_top": ["O 0.05 0.06 1.77", "H 0.66 -0.47 2.30", "H -0.06 0.89 2.26", "C -1.22 3.55 -0.03", "C 0.00 2.89 -0.06", "C 2.47 -2.83 -0.01", "C 2.50 -1.44 -0.04", "C 2.50 1.45 -0.09", "C 3.69 0.72 -0.06", "C 1.22 3.55 -0.06", "C 2.47 2.83 -0.07", "C 3.69 -0.72 -0.05", "C -3.69 0.72 0.05", "C -2.47 -2.83 0.07", "C -1.22 -3.55 0.06", "C -3.69 -0.72 0.06", "C -2.50 -1.45 0.10", "C -2.50 1.44 0.03", "C -2.47 2.83 0.00", "C 0.00 -2.89 0.05", "C 1.22 -3.55 0.02", "H -1.57 -0.91 0.17", "H -1.57 0.90 0.05", "H 0.00 1.81 -0.10", "H 1.57 0.91 -0.09", "H 1.57 -0.90 -0.06", "H 0.00 -1.81 0.07"], "top_of_the_path": ["O -0.01 -0.02 0.00", "H -0.23 0.79 -0.48", "H 0.78 0.18 0.52", "C -1.22 3.57 0.40", "C 0.02 2.93 0.43", "C 2.48 -2.85 -0.46", "C 2.53 -1.47 -0.65", "C 2.53 1.49 -0.41", "C 3.70 0.73 -0.39", "C 1.23 3.56 0.11", "C 2.47 2.84 -0.09", "C 3.70 -0.72 -0.48", "C -3.71 0.72 0.46", "C -2.47 -2.84 0.08", "C -1.22 -3.56 -0.10", "C -3.70 -0.73 0.35", "C -2.51 -1.46 0.30", "C -2.54 1.46 0.65", "C -2.48 2.85 0.49", "C -0.01 -2.91 -0.32", "C 1.21 -3.57 -0.36", "H -1.58 -0.95 0.41", "H -1.64 0.92 0.90", "H 0.06 1.92 0.79", "H 1.63 1.01 -0.76", "H 1.62 -0.96 -0.89", "H -0.03 -1.85 -0.43"]}, "run_times": ["r²SCAN+rVV10 relaxations of the perfect sheet's unit in VASP, at eight lattice constants (2 atoms): 292 s on 8 vCPUs (AMD EPYC).", "r²SCAN+rVV10 relaxation in VASP, with any trials of other spin states, 5 runs (72 to 75 atoms): 377 to 1,685 s each on 16 vCPUs (AMD EPYC, Intel Xeon).", "r²SCAN+rVV10 relaxation in VASP, with any trials of other spin states (3 atoms): 185 s on 8 vCPUs (AMD EPYC).", "a search for resting places and paths, by the learned potential PET-MAD-S 1.6 (75 atoms): 1,037 s on 8 vCPUs (AMD EPYC).", "r²SCAN+rVV10 relaxation of one image across its path, in VASP, 36 runs (75 atoms): 261 to 2,485 s each on 16 vCPUs (AMD EPYC, Intel Xeon).", "r²SCAN+rVV10 search for a saddle in VASP, with the guest's vibrations and any trials of other spin states there, 2 runs (75 atoms): 3,150 to 9,158 s each on 16 vCPUs (AMD EPYC).", "single points in VASP, with any trials of other spin states, by r²SCAN+rVV10, rev-vdW-DF2, RPBE+D3(0), 3 runs (72 to 75 atoms): 2,180 to 3,549 s each on 16 vCPUs (AMD EPYC, Intel Xeon).", "single points in VASP, with any trials of other spin states, by r²SCAN+rVV10, HSE06+D3(BJ), 3 runs (72 to 75 atoms): 1,112 to 2,168 s each on 32 vCPUs (AMD EPYC, Intel Xeon).", "single points in VASP, with any trials of other spin states, by r²SCAN+rVV10 (72 atoms): 796 s on 16 vCPUs (Intel Xeon).", "the guest's vibrations by finite differences, in r²SCAN+rVV10, in VASP (3 atoms): 719 s on 8 vCPUs (AMD EPYC).", "single points in VASP, with any trials of other spin states, by r²SCAN+rVV10, rev-vdW-DF2, RPBE+D3(0) (3 atoms): 199 s on 8 vCPUs (AMD EPYC).", "single points in VASP, with any trials of other spin states, by r²SCAN+rVV10, HSE06+D3(BJ) (3 atoms): 181 s on 8 vCPUs (AMD EPYC).", "single points in VASP, with any trials of other spin states, by r²SCAN+rVV10 (3 atoms): 125 s on 8 vCPUs (AMD EPYC)."]}